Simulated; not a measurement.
{"title": "Selective deposition: binding and first reactions of Ta(NMe₂)₅ [pentakis(dimethylamido)tantalum] on bare Mo(110)", "notation": "A star marks what is bound to the surface. NMe₂ is dimethylamido.", "series": [{"series": "Selective deposition: Ta(NMe₂)₅ [pentakis(dimethylamido)tantalum] on each surface", "what_changes": "the surface"}, {"series": "Selective deposition: each precursor on bare Mo(110)", "what_changes": "the precursor"}], "method": {"slab": "The slab was cut from the bulk crystal, with 4 atomic layers. The lowest 2 are held at the bulk's places. For this record DFT relaxed all but the 32 held atoms of the slab's 64 (Mo₆₄), in a periodic cell of 10.89 by 10.89 Å at 109° (1.12 nm²) that is 30 Å high.", "dft": "Plane-wave PAW DFT, with a cutoff of 510 eV (around which the plane waves fade out), a 3×3 mesh of k-points centred on Γ, Gaussian smearing of 0.2 eV and a dipole correction. Each gas is one molecule in a box, at the same cutoff. Structures were converged on r²SCAN+rVV10's own forces, to 0.03 eV/Å unless a doubt says otherwise, by our optimiser, in which a learned potential only chooses the next point. Each energy is then a single point with a search for lower electronic states, magnetic ones included. The values in optB88-vdW, rev-vdW-DF2 and RPBE are such single points on r²SCAN+rVV10's structures, and not those methods' own minima or saddles. RPBE has no dispersion term, so can put a state that dispersion binds, as it does a large adsorbed molecule, far too high.", "search_for_poses": "Poses of the whole molecule were proposed by the learned potential PET-MAD-S 1.6.0 and another learned potential, from 240 starts and by brief heating. DFT relaxed 6 of the lowest. The bound state is the lowest that stayed whole, of those and of the reactions' own starts, and a lower one may exist.", "search_for_reactions": "The sorts of reaction were chosen by rule, from the molecule's groups and the face's sites. Each was searched with the potential PET-MAD (PET-MAD-S 1.6, learned from r²SCAN without spin), with D3(BJ) added, from many docked starts at a few sites of each kind and from the lowest poses, by climbing from half-made bonds and by driving them. DFT followed the likeliest paths of the likeliest sorts, going by their tops and by how firmly their products are held. A product is its own path's, and a lower one may lie at another site. A saddle has a negative curvature in DFT, and was followed down on both sides. No barrier was searched for between the gas, the bound state and a path's own start. A lower path, or another reaction altogether, may exist.", "warnings": "The optimiser's points go through the program's interface for dynamics, which can warn of a trajectory's energy whenever the search jumps to an unrelated structure. A real change of electronic state at a given structure shows against its single point, and is then listed as a doubt.", "states": "All of these are r²SCAN+rVV10's, unless a key names another method. An atom's number is its place in the cell, and a bonded neighbour is any atom within about 1.3 times the sum of the covalent radii, which at a saddle can be a mere contact. Energies count from the surface before the step, with any arriving gas far away. An imaginary wavenumber is from DFT's curvature along a direction that the optimiser's model gave, so its size is a lower limit. Where a molecule has no bound empty level, its LUMO is a state of its box. A d band's centre is taken from 10 eV below the Fermi level to 5 eV above. The dipole is the whole cell's, and is positive where its positive end is on top. Lists of vibrations hold the other atoms still, and so can give a smaller imaginary one. Positions are those of the molecule and the atoms that hold it, with the vacuum along +z."}, "known_errors": ["This method's transition states missed our check against measurements: r²SCAN+rVV10 put 18 of 19, mostly of small molecules on silicon and metals, lower against the gas than experiments do, and was off by 0.38 eV on average (76% of their mean size, or 3.7 decades in a rate at 250 °C), and rev-vdW-DF2 by 0.30 eV (59%). A second check judged r²SCAN+rVV10's mean errors by pass marks that we fixed beforehand. Its measurements are mostly of small molecules, and its desorptions mostly of weakly bound ones, near 200 K. The 55 free-energy barriers to desorption from metals were 22% off, mostly too high, which passes, but is no better than guessing one value for all (rev-vdW-DF2 was 30% off, mostly too low, and misses). Without Au and Ag r²SCAN+rVV10's error is 32%, which would miss. The 31 on bare oxides and graphite were 18% off, which passes (rev-vdW-DF2 was 29% off, and misses). The 20 prefactors of desorption were 1.5 decades off, mostly too high, which only just passes, but is no better than guessing one value for all. The 16 free-energy barriers to a first reaction on metals were 26% off, mostly too low, which misses (rev-vdW-DF2 was 26% off, mostly too low, and misses). The 14 free-energy barriers to a layer's decomposition on metals were 51% off, mostly too high, which misses, and is no better than guessing one value for all (rev-vdW-DF2 was 50% off, and misses). The worst was four times too high, in a perfect layer that left its fragments no free site, and 3 more layers gave no value. The 10 chances that a precursor reacts at a collision were 4.2 decades off, too high in 8, which misses, and is no better than guessing one value for all (rev-vdW-DF2 was 4.0 decades off, too high in 8, and misses). About half of those references are our estimates from the dose that saturates a face, whereas the calculation is for its best site. The 12 chances that H₂ or CH₄ reacts at a collision with a metal were 1.6 decades off, too high in 12, which passes (rev-vdW-DF2 was 1.0 decades off, too high in 10, and passes). The 43 full layers' densities were 27% off, which misses. On metals the outcome was right for 42 of 43 molecules that react on heating, and 18 of 27 that leave whole, which misses. Another 5 of its slowest cases hadn't ended. No rate was checked for a precursor of Mo, Ru or Hf, on a native oxide, or for any precursor on a layer.", "In r²SCAN+rVV10, 39 bound states moved by 0.02 eV on average (1% of the binding), and by 0.2 eV at most. The tops of 34 fastest reactions moved by 0.11 eV (11% of the barrier): four were lower by 0.1 to 0.5 eV, and three were higher, the worst by 0.8 and 1.2 eV. Once a slower reaction's top fell by 0.5 eV, which made it the fastest. Both searches share their potentials and their rules for sites, so they can miss the same path.", "Outside the rates, energies are electronic ones, extrapolated to no smearing, with no zero-point, thermal or entropy terms and no spin–orbit coupling. They hold for this slab and coverage, and the slab's size wasn't varied for this case.", "The face is one ideal slab, without steps, defects or impurities other than any that its description names, and it carries one such molecule in each cell.", "These are calculated steps on ideal slabs, and no forecast of whether or where a film grows, even where the methods agree. A rule that we built on such steps called 22 of 50 published cases of selective deposition rightly (44%), where always saying “no selectivity” gets 25."], "doubts": ["Some of these results are doubtful; see the notes after them."], "binding": {"value": {"quantity": "adsorption energy, which is negative where it binds. With its sign turned it's the barrier to desorption, if none lies in the way of adsorption", "eV": {"r²SCAN+rVV10": -2.59, "optB88-vdW": -2.02, "rev-vdW-DF2": -2.11, "RPBE": 1.7}, "agreement": "The slab's 3 methods with dispersion agree on the sign, and span 0.57 eV, or 22% of r²SCAN+rVV10's value. RPBE, without dispersion, has the opposite sign to r²SCAN+rVV10."}, "relaxed_poses_above_the_lowest_in_r²SCAN+rVV10_eV": "0.00 (it reacted), 0.10 (it reacted), 0.61, 0.95, 1.07, 1.10. These are the relaxations' own energies, before any search for a lower magnetic state.", "held_by": "4 bonds between its Ta and the face's Mo, 3 bonds between its N and the face's Mo and 1 bond between its C and the face's Mo", "shortest_distances_Å": {"its Ta to the face's Mo": 2.87, "its N to the face's Mo": 2.19, "its C to the face's Mo": 2.6}, "its_most_stretched_bond": "Ta–N, by 23%", "states": {"the surface alone": {"bonded_neighbours_Å": {"Mo49": "10 Mo at 2.65 to 3.15", "Mo64": "10 Mo at 2.65 to 3.15"}, "bader_charges_e": {"Mo49": -0.07, "Mo64": -0.07}, "work_function_eV": 4.74, "d_band_centres_from_the_fermi_level_eV": {"Mo49": -0.34, "Mo64": -0.34}, "dipole_e_Å": 0.08}, "the free molecule": {"bonded_neighbours_Å": {"Ta65": "N94 1.98, N67 2.03, N103 2.03, N76 2.04, N85 2.04"}, "bader_charges_e": {"Ta65": 2.64}, "homo_lumo_gap_eV": {"r²SCAN+rVV10": 3.62}}, "the bound molecule": {"bonded_neighbours_Å": {"Mo49": "N67 2.30, 10 Mo at 2.66 to 3.21, Ta65 2.92", "Mo64": "N103 2.25, 10 Mo at 2.63 to 3.21, Ta65 2.87", "Ta65": "N94 2.05, N85 2.07, N67 2.19, N103 2.25, N76 2.52, Mo64 2.87, Mo49 2.92, Mo61 3.07, Mo52 3.41"}, "bader_charges_e": {"Mo49": 0.15, "Mo64": 0.15, "Ta65": 2.13, "sum over the atoms from the gas": -0.99}, "work_function_eV": 3.05, "dipole_e_Å": 1.09}}, "vibrations": {"method": "r²SCAN+rVV10, harmonic, with imaginary wavenumbers written as negative", "moving_atoms": "C10H30N5Ta", "zero_point_energy_less_the_reactants_eV": -0.1, "wavenumbers_per_cm": [3242, 3235, 3202, 3136, 3130, 3127, 3041, 2995, 2984, 2967, 2956, 2954, 2953, 2950, 2949, 2944, 2937, 2921, 2904, 2903, 2893, 2832, 2817, 2790, 2786, 2778, 2726, 2601, 2564, 2521, 1530, 1520, 1515, 1514, 1506, 1496, 1492, 1487, 1483, 1478, 1476, 1471, 1461, 1452, 1448, 1445, 1444, 1443, 1439, 1433, 1429, 1422, 1416, 1412, 1410, 1380, 1377, 1359, 1354, 1331, 1256, 1222, 1201, 1189, 1184, 1165, 1146, 1136, 1123, 1121, 1118, 1116, 1113, 1096, 1091, 1087, 1082, 1072, 1067, 1062, 1060, 1035, 1017, 1016, 1007, 969, 945, 933, 911, 904, 562, 549, 530, 525, 524, 480, 468, 461, 426, 412, 382, 375, 360, 334, 329, 325, 316, 312, 306, 283, 279, 274, 272, 264, 261, 256, 247, 237, 226, 225, 224, 202, 197, 192, 187, 181, 165, 146, 137, 125, 115, 105, 98, 84, 71, 64, 53, 50]}, "positions_Å": "Mo49 3.62 5.19 12.75; Mo52 4.44 2.61 12.66; Mo61 0.97 5.06 12.80; Mo62 -0.02 7.70 12.61; Mo64 1.80 2.56 12.79; Ta65 2.56 3.95 15.17; C66 3.66 6.93 15.51; N67 3.98 5.60 14.99; C68 5.41 5.44 15.25; H69 4.24 7.71 14.99; H70 2.61 7.16 15.40; H71 3.92 6.99 16.58; H72 5.78 4.47 14.90; H73 5.65 5.53 16.31; H74 5.99 6.25 14.75; C75 -0.54 4.96 15.63; N76 0.62 5.52 14.91; C77 0.40 6.96 15.06; H78 -0.64 5.43 16.62; H79 -0.46 3.90 15.78; H80 -1.48 5.18 15.09; H81 1.14 7.58 14.53; H82 0.40 7.31 16.11; H83 -0.63 7.23 14.70; C84 5.14 2.10 15.31; N85 4.19 2.94 15.96; C86 4.71 3.19 17.31; H87 5.45 1.24 15.92; H88 6.10 2.60 15.03; H89 4.72 1.57 14.40; H90 4.62 2.29 17.93; H91 4.17 4.00 17.79; H92 5.77 3.45 17.27; C93 1.68 5.30 17.85; N94 1.88 4.07 17.11; C95 1.73 2.95 18.01; H96 1.70 6.17 17.20; H97 2.46 5.43 18.61; H98 0.72 5.29 18.39; H99 0.69 2.86 18.35; H100 2.03 2.02 17.54; H101 2.34 3.08 18.92; C102 2.20 0.73 15.32; N103 1.52 1.96 14.94; C104 0.12 1.70 15.24; H105 3.28 0.82 15.34; H106 1.88 0.37 16.31; H107 1.89 -0.13 14.65; H108 -0.19 0.70 14.89; H109 -0.09 1.72 16.32; H110 -0.57 2.44 14.78"}, "reactions": [{"sort": "scission of one of its C–H bonds", "equation": "Ta(NMe₂)₅ → TaC₈H₂₃N₄* + C₂H₆N* + H*, in which further bonds part too", "reacting_bonds": {"where_the_path's_search_began": "at a C bonded to three H and one N, over one Mo atom", "bonds_to_break": ["C84–H89"], "pairs_that_the_search_drew_together": ["H89–Mo52", "C84–Mo52"]}, "outcome": "One saddle was found on the path. The product has a lower form, which a learned potential found and DFT relaxed, and the way to it wasn't calculated. The reaction energy is that form's.", "doubts": ["Some of these results are doubtful; see the notes after them."], "values": [{"quantity": "barrier, from the bound molecule to the highest saddle", "eV": {"r²SCAN+rVV10": 0.3, "optB88-vdW": 0.37, "rev-vdW-DF2": 0.27, "RPBE": 0.38}, "agreement": "The slab's 3 methods with dispersion span 0.10 eV, or 33% of r²SCAN+rVV10's value."}, {"quantity": "energy of the highest saddle, from the reactants apart", "eV": {"r²SCAN+rVV10": -2.29, "optB88-vdW": -1.65, "rev-vdW-DF2": -1.84, "RPBE": 2.08}, "agreement": "The slab's 3 methods with dispersion agree on the sign, and span 0.64 eV, or 28% of r²SCAN+rVV10's value. RPBE, without dispersion, has the opposite sign to r²SCAN+rVV10."}, {"quantity": "reaction energy with all the products on the surface, from the reactants apart", "eV": {"r²SCAN+rVV10": -4.78, "optB88-vdW": -4.08, "rev-vdW-DF2": -4.2, "RPBE": -0.59}, "agreement": "The slab's 3 methods with dispersion agree on the sign, and span 0.70 eV, or 15% of r²SCAN+rVV10's value. RPBE, without dispersion, has the same sign as r²SCAN+rVV10."}], "states": [{"state": "the path's start", "is": "a minimum", "energy_eV": -2.59, "lengths_Å": {"C84–H89": 1.13, "H89–Mo52": 2.05, "C84–Mo52": 2.79}, "bonded_neighbours_Å": {"Mo52": "H89 2.05, 10 Mo at 2.65 to 3.20, Ta65 3.41", "C84": "H87 1.11, H88 1.11, H89 1.13, N85 1.43", "H89": "C84 1.13, Mo52 2.05"}, "bader_charges_e": {"Mo52": 0.02, "C84": 0.34, "H89": -0.08, "sum over the atoms from the gas": -0.99}, "work_function_eV": 3.06, "dipole_e_Å": 1.09, "other_bonds_since_the_reactants": "Mo49–Ta65, Mo49–N67, Mo52–Ta65, Mo61–Ta65, Mo61–N76, Mo62–C77, Mo64–Ta65 and Mo64–N103 formed, and Ta65–N76 parted"}, {"state": "the saddle", "is": "a saddle", "energy_eV": -2.29, "lengths_Å": {"C84–H89": 1.51, "H89–Mo52": 1.88, "C84–Mo52": 2.28}, "imaginary_wavenumber_per_cm": 975, "bonded_neighbours_Å": {"Mo52": "H89 1.88, H88 2.06, C84 2.28, 10 Mo at 2.65 to 3.25, Ta65 3.34", "C84": "H87 1.10, H88 1.20, N85 1.37, Mo52 2.28", "H89": "Mo52 1.88, Mo51 2.10"}, "bader_charges_e": {"Mo52": 0.25, "C84": 0.24, "H89": -0.21, "sum over the atoms from the gas": -1.31}, "work_function_eV": 3.07, "dipole_e_Å": 1.08, "other_bonds_since_the_reactants": "Mo49–Ta65, Mo49–N67, Mo51–H89, Mo52–Ta65, Mo52–H88, Mo61–Ta65, Mo61–N76, Mo62–C77 and 2 more formed, and Ta65–N76 parted"}, {"state": "the path's end", "is": "a minimum", "energy_eV": -3.43, "lengths_Å": {"C84–H89": 2.33, "H89–Mo52": 1.97, "C84–Mo52": 2.3}, "bonded_neighbours_Å": {"Mo52": "H89 1.97, C84 2.30, 10 Mo at 2.72 to 3.19, Ta65 2.88", "C84": "H87 1.14, H88 1.16, N85 1.44, Mo52 2.30, Mo56 2.39, Mo51 2.64", "H89": "Mo63 1.87, Mo51 1.94, Mo52 1.97"}, "bader_charges_e": {"Mo52": 0.21, "C84": -0.05, "H89": -0.47, "sum over the atoms from the gas": -1.85}, "work_function_eV": 2.81, "dipole_e_Å": 1.24, "other_bonds_since_the_reactants": "Mo49–Ta65, Mo49–N67, Mo51–C84, Mo51–H89, Mo52–Ta65, Mo56–C84, Mo56–H88, Mo57–C75 and 7 more formed, and Ta65–N76 parted"}, {"state": "the settled product", "bonded_neighbours_Å": {"Mo52": "C84 2.22, 10 Mo at 2.66 to 3.19, Ta65 2.95", "C84": "H87 1.14, H88 1.16, N85 1.45, Mo52 2.22, Mo56 2.49, Mo51 2.51", "H89": "Mo50 1.92, Mo51 2.01, Mo62 2.03"}, "bader_charges_e": {"Mo52": 0.17, "C84": -0.08, "H89": -0.49}, "work_function_eV": 2.89, "dipole_e_Å": 1.19}], "vibrations_at_its_top": {"method": "r²SCAN+rVV10, harmonic, with imaginary wavenumbers written as negative", "moving_atoms": "C10H30MoN5Ta", "zero_point_energy_less_the_reactants_eV": -0.3, "wavenumbers_per_cm": [3242, 3201, 3150, 3137, 3135, 3131, 3108, 3022, 2993, 2977, 2962, 2960, 2957, 2953, 2952, 2940, 2934, 2929, 2910, 2900, 2870, 2866, 2832, 2823, 2784, 2752, 2707, 2586, 1833, 1523, 1519, 1513, 1504, 1492, 1491, 1485, 1482, 1480, 1476, 1469, 1466, 1460, 1456, 1448, 1442, 1440, 1438, 1432, 1429, 1423, 1420, 1419, 1417, 1394, 1374, 1365, 1360, 1350, 1267, 1256, 1198, 1188, 1183, 1172, 1167, 1135, 1126, 1126, 1123, 1119, 1113, 1109, 1092, 1085, 1079, 1076, 1070, 1065, 1062, 1035, 1015, 1011, 1004, 980, 968, 930, 910, 908, 903, 710, 562, 545, 525, 520, 501, 495, 458, 420, 414, 412, 380, 374, 359, 343, 336, 332, 315, 311, 296, 291, 276, 268, 261, 256, 250, 240, 231, 229, 224, 209, 206, 202, 190, 186, 181, 164, 163, 157, 147, 132, 125, 121, 114, 109, 101, 93, 67, 66, 55, 50, -982]}, "positions_Å": {"the saddle": "Mo49 3.65 5.19 12.76; Mo51 5.46 0.00 12.54; Mo52 4.42 2.62 12.71; Mo61 0.95 5.07 12.79; Mo62 -0.02 7.71 12.61; Mo64 1.78 2.56 12.78; Ta65 2.53 3.98 15.11; C66 3.67 6.97 15.39; N67 3.99 5.60 15.01; C68 5.38 5.43 15.46; H69 4.37 7.69 14.93; H70 2.66 7.25 15.10; H71 3.76 7.11 16.48; H72 5.81 4.48 15.14; H73 5.45 5.47 16.56; H74 6.01 6.24 15.06; C75 -0.50 4.93 15.67; N76 0.62 5.52 14.92; C77 0.39 6.94 15.10; H78 -0.56 5.38 16.67; H79 -0.40 3.87 15.80; H80 -1.46 5.14 15.17; H81 1.08 7.59 14.52; H82 0.48 7.28 16.14; H83 -0.66 7.20 14.80; C84 4.99 2.20 14.89; N85 4.19 2.87 15.78; C86 4.65 2.75 17.16; H87 5.65 1.44 15.33; H88 5.77 2.85 14.25; H89 4.43 1.18 13.93; H90 4.40 1.77 17.58; H91 4.20 3.52 17.78; H92 5.74 2.86 17.21; C93 1.86 5.33 17.83; N94 1.95 4.09 17.09; C95 1.65 2.99 17.98; H96 1.94 6.19 17.17; H97 2.67 5.41 18.57; H98 0.92 5.40 18.39; H99 0.60 3.03 18.32; H100 1.82 2.03 17.50; H101 2.27 3.03 18.89; C102 2.16 0.73 15.36; N103 1.50 1.96 14.94; C104 0.08 1.70 15.19; H105 3.24 0.84 15.44; H106 1.78 0.38 16.33; H107 1.90 -0.12 14.68; H108 -0.22 0.70 14.81; H109 -0.16 1.69 16.26; H110 -0.59 2.45 14.74", "the settled product": "Mo49 3.67 5.16 12.74; Mo50 2.69 7.75 12.62; Mo51 5.44 0.03 12.64; Mo52 4.49 2.57 12.68; Mo56 7.22 2.52 12.61; Mo58 8.20 7.75 12.68; Mo62 3.59 -2.67 12.68; Mo64 1.84 2.56 12.79; Ta65 3.33 3.59 15.19; C66 3.06 6.76 15.42; N67 3.86 5.60 15.02; C68 5.22 5.82 15.54; H69 3.39 7.65 14.84; H70 2.00 6.59 15.26; H71 3.25 7.02 16.47; H72 5.91 5.04 15.17; H73 5.23 5.79 16.64; H74 5.61 6.79 15.20; C75 2.04 -3.88 15.29; N76 2.25 -2.71 14.44; C77 2.41 -1.59 15.36; H78 1.91 -4.82 14.72; H79 1.14 -3.76 15.90; H80 2.90 -4.05 15.97; H81 3.20 -1.80 16.11; H82 1.48 -1.35 15.89; H83 2.73 -0.69 14.81; C84 5.65 1.80 14.41; N85 5.00 2.50 15.50; C86 5.92 2.68 16.62; H87 5.69 0.69 14.66; H88 6.77 2.05 14.52; H89 5.01 -1.62 13.70; H90 6.20 1.71 17.06; H91 5.48 3.31 17.40; H92 6.85 3.16 16.27; C93 2.56 4.73 18.03; N94 3.06 3.62 17.24; C95 3.24 2.47 18.11; H96 1.71 4.42 18.66; H97 2.22 5.55 17.41; H98 3.33 5.12 18.72; H99 2.30 2.19 18.60; H100 3.61 1.61 17.55; H101 3.96 2.69 18.91; C102 1.23 1.48 15.74; N103 1.43 2.72 14.99; C104 0.45 3.70 15.48; H105 2.13 0.87 15.68; H106 1.03 1.70 16.80; H107 0.39 0.91 15.33; H108 -0.57 3.44 15.15; H109 0.47 3.76 16.57; H110 0.67 4.70 15.06"}, "notes_on_the_results": {"doubts": ["By the path's start, Mo49–Ta65, Mo52–Ta65, Mo61–Ta65, Mo61–N76 and Mo64–Ta65 formed, and Ta65–N76 parted too. The energies include that.", "Another proposed path, which might be lower, came to nothing in DFT. It reacted in another way first."]}}], "other_sorts_that_were_searched": [{"sort": "a reaction in which its Ta–N bond parts", "equation": "Ta(NMe₂)₅ → TaC₈H₂₄N₄* + C₂H₆N*", "outcome": "DFT followed it, but its top, its product or its rate was unsound, so its values are left out. As calculated it wasn't clearly faster than those that are given, though it might be."}, {"sort": "scission of its Ta–NMe₂ bond", "equation": "Ta(NMe₂)₅ → Ta(NMe₂)₄* + NMe₂*", "outcome": "DFT followed it, but its top, its product or its rate was unsound, so its values are left out. As calculated it wasn't clearly faster than those that are given, though it might be."}], "rates": {"about": "Rates are by transition-state theory, from each named method's energies on r²SCAN+rVV10's structures, with a value for each temperature. The spread is the range of the methods' logarithms. rev-vdW-DF2 and optB88-vdW are close kin, so their agreement shows little. Gases are ideal, with their translation, rigid rotation, symmetry number and spin. Calculated vibrations are r²SCAN+rVV10's harmonic ones, of the whole molecule and of the surface's light atoms that it engages. A small imaginary one counts as real, and any under 50 cm⁻¹ is raised to that. Every site is taken to cover 0.2 nm², to match the calculated one, to ignore its neighbours and to trap each molecule that strikes it while it's empty. Desorption follows from that by detailed balance. “At once” marks a constant over kT/h, about 10¹³ s⁻¹, where this theory fails and no spread is given. A reaction's rate is how fast an unreacted site is converted for good, if that were its only reaction. A product can fall back until its by-product leaves, or until a further step uses it up, which is assumed to take a second. Only the time that a site spends unreacted is counted, so a rate can exceed that step's. An H atom that splits off an arriving molecule on a metal is assumed not to return. The rate includes the wait for a molecule, so it can't exceed the collisions, and methods that all reach that limit may still differ on the barrier. Tunnelling, other conformers and a weakly bound molecule's free gliding are left out, so the spread isn't the whole error. These are single steps on an ideal face, and not rates of growth.", "celsius": [150, 250, 350, 450], "gas_pressure_Pa": 10, "log10_collisions_with_a_site_per_second": [4.1, 4.1, 4.0, 4.0], "the_whole_molecule": {"vibrations": "calculated", "entropy_of_adsorption_J_per_mol_K_at_250_C_and_1_bar": -277, "desorption": {"log10_prefactor_per_second_at_250_C": 22.3, "arrhenius_activation_energy_eV_at_250_C": {"r²SCAN+rVV10": 2.68, "rev-vdW-DF2": 2.19, "optB88-vdW": 2.11}, "log10_rate_constant_per_second": {"r²SCAN+rVV10": [-9.6, -3.5, 0.6, 3.6], "rev-vdW-DF2": [-3.8, 1.2, 4.5, 7.0], "optB88-vdW": [-2.8, 2.0, 5.3, 7.6], "spread": [6.8, 5.5, 4.7, 4.0]}}, "log10_share_of_sites_taken_if_it_did_not_react": {"r²SCAN+rVV10": [0.0, 0.0, 0.0, -0.1], "rev-vdW-DF2": [0.0, 0.0, -0.6, -3.0], "optB88-vdW": [0.0, 0.0, -1.3, -3.6], "spread": [0.0, 0.0, 1.3, 3.5]}}, "reactions": [{"equation": "Ta(NMe₂)₅ → TaC₈H₂₃N₄* + C₂H₆N* + H*, in which further bonds part too", "vibrations": "calculated", "over_its_transition_state_from_the_bound_molecule": {"log10_prefactor_per_second_at_250_C": 13.3, "arrhenius_activation_energy_eV_at_250_C": {"r²SCAN+rVV10": 0.14, "rev-vdW-DF2": 0.11, "optB88-vdW": 0.2}, "log10_rate_constant_per_second": {"r²SCAN+rVV10": [11.7, 12.0, 12.2, 12.4], "rev-vdW-DF2": [12.1, 12.3, 12.5, 12.6], "optB88-vdW": [10.9, 11.4, 11.7, 11.9], "spread": [1.2, 0.9, 0.8, 0.7]}}, "log10_reverse_rate_constant_per_second": {"r²SCAN+rVV10": [-16.0, -10.5, -6.7, -4.0], "rev-vdW-DF2": [-14.4, -9.2, -5.6, -3.0], "optB88-vdW": [-15.2, -9.8, -6.2, -3.5], "spread": [1.6, 1.3, 1.1, 1.0]}, "log10_chance_that_a_colliding_molecule_reacts_before_it_leaves": {"r²SCAN+rVV10": [0.0, 0.0, 0.0, 0.0], "rev-vdW-DF2": [0.0, 0.0, 0.0, 0.0], "optB88-vdW": [0.0, 0.0, 0.0, 0.0], "spread": [0.0, 0.0, 0.0, 0.0]}, "log10_rate_per_site_per_second": {"r²SCAN+rVV10": [4.1, 4.1, 4.0, 4.0], "rev-vdW-DF2": [4.1, 4.1, 4.0, 4.0], "optB88-vdW": [4.1, 4.1, 4.0, 4.0], "spread": [0.0, 0.0, 0.0, 0.0]}}]}, "notes_on_the_results": {"doubts": ["The bound molecule has a bond far longer than in the gas (Ta–N, by 23%), so it's only loosely called whole."]}, "run_times": ["placing of the adsorbate's starts, by geometry alone: 12 s on 4 vCPUs (Intel Xeon).", "relaxations with a learned potential, and not DFT (110 atoms): 46 s on one shared H100.", "search for poses with the learned potential PET-MAD-S 1.6.0 and D3 (110 atoms): 1,448 s on 16 vCPUs (AMD EPYC).", "r²SCAN+rVV10 relaxation, with the learned potential PET-MAD choosing the steps, 10 runs (64 to 110 atoms): 107 to 2,351 s each on 16 vCPUs (AMD EPYC, Intel Xeon).", "r²SCAN+rVV10 single point, with a search for lower electronic states, 21 runs (64 to 110 atoms): 547 to 2,867 s each on 16 vCPUs (AMD EPYC, Intel Xeon).", "r²SCAN+rVV10 relaxation of a molecule in the DFT code, with the learned potential PET-MAD choosing the steps (46 atoms): 90 s on 16 vCPUs (AMD EPYC).", "r²SCAN+rVV10 single point of a molecule in the DFT code, with a search for lower electronic states (46 atoms): 39 s on 16 vCPUs (AMD EPYC).", "search for the step's paths with the learned potential PET-MAD and D3(BJ), 2 runs (110 atoms): 4,007 to 4,512 s each on 32 vCPUs (AMD EPYC).", "r²SCAN+rVV10 search for saddles and their ends in the DFT code, with the learned potential PET-MAD choosing the steps, 3 runs (110 atoms): 7,753 to 19,046 s each on 32 vCPUs (AMD EPYC).", "anneals by molecular dynamics, and relaxations with a learned potential, and not DFT, 3 runs (110 atoms): 48 to 53 s each on one shared H100.", "rev-vdW-DF2 single point, with a search for lower electronic states, 5 runs (64 to 110 atoms): 331 to 767 s each on 16 vCPUs (AMD EPYC).", "optB88-vdW single point, with a search for lower electronic states, 5 runs (64 to 110 atoms): 370 to 1,210 s each on 16 vCPUs (AMD EPYC, Intel Xeon).", "RPBE single point, with a search for lower electronic states, 5 runs (64 to 110 atoms): 315 to 1,764 s each on 16 vCPUs (AMD EPYC, Intel Xeon).", "rev-vdW-DF2 single point of a molecule in the DFT code, with a search for lower electronic states (46 atoms): 35 s on 16 vCPUs (Intel Xeon).", "optB88-vdW single point of a molecule in the DFT code, with a search for lower electronic states (46 atoms): 66 s on 16 vCPUs (Intel Xeon).", "RPBE single point of a molecule in the DFT code, with a search for lower electronic states (46 atoms): 55 s on 16 vCPUs (Intel Xeon).", "rev-vdW-DF2 single points on 4 structures in the DFT code, with a search for lower electronic states (110 atoms): 3,249 s on 16 vCPUs (Intel Xeon).", "optB88-vdW single points on 4 structures in the DFT code, with a search for lower electronic states (110 atoms): 2,529 s on 16 vCPUs (AMD EPYC).", "RPBE single points on 4 structures in the DFT code, with a search for lower electronic states (110 atoms): 1,608 s on 16 vCPUs (AMD EPYC).", "rev-vdW-DF2 single points on 3 structures in the DFT code, with a search for lower electronic states (110 atoms): 1,738 s on 16 vCPUs (Intel Xeon).", "optB88-vdW single points on 3 structures in the DFT code, with a search for lower electronic states (110 atoms): 1,319 s on 16 vCPUs (AMD EPYC).", "RPBE single points on 3 structures in the DFT code, with a search for lower electronic states (110 atoms): 1,165 s on 16 vCPUs (AMD EPYC).", "rev-vdW-DF2 single points on 7 structures in the DFT code, with a search for lower electronic states (110 atoms): 3,914 s on 16 vCPUs (AMD EPYC).", "optB88-vdW single points on 7 structures in the DFT code, with a search for lower electronic states (110 atoms): 3,834 s on 16 vCPUs (AMD EPYC).", "RPBE single points on 7 structures in the DFT code, with a search for lower electronic states (110 atoms): 3,111 s on 16 vCPUs (AMD EPYC).", "r²SCAN+rVV10 force constants by finite differences in the DFT code, 33 runs (46 to 110 atoms): 250 to 7,062 s each on 16 vCPUs (AMD EPYC, Intel Xeon)."]}